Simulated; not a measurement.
{"formula": "Ni4Sb", "space_group": "I4/m", "property": "Bader charges", "method": {"name": "r²SCAN, with Bader's analysis of the density", "program": "our DFT code", "known_error": "In our tests on over 100 crystals, our DFT code's and VASP's mean charges of an element differed by 0.01 e in the median, and by about 0.3 e at most, in perchlorates, where our DFT code's match a calculation with all the electrons."}, "notes": ["A Bader charge is not an oxidation state: in a salt it's usually smaller, and in an alloy it also counts how the atoms share the space.", "Our own script averages the atoms' charges, and gives any maximum of the density on a bond between two like atoms of a non-metal or metalloid to those atoms.", "Electrons between the atoms, as in an electride, count as an atom's unless the density has a maximum there.", "The values leave out spin–orbit coupling."], "values": {"mean_charges_e": {"Ni": -0.08, "Sb": 0.31}, "mean_basin_volumes_Å3": {"Ni": 11.1, "Sb": 16.1}}, "structure": {"cell": {"a": 5.713, "c": 3.709}, "sites": [["Ni", "8h", 0.1927, 0.4044, 0], ["Sb", "2a", 0, 0, 0]], "relaxed_in": "r²SCAN", "starting_structure": "a calculated one, made by putting other elements into a structure from the Materials Project or the Crystallography Open Database and relaxing it with the learned potential PET-OMat"}, "ground_state": {"method": "r²SCAN", "program": "our DFT code", "energy_above_hull_meV_per_atom": 52, "magnetic_order": "none"}, "run_times": {"this_property": ["Our DFT code, r²SCAN single point with Bader charges (5 atoms, 1,440 k-points): 25 s on 4 vCPUs (AMD EPYC)."]}}